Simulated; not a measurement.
{"formula": "MgPd5Zn6", "space_group": "Immm", "property": "relaxed structure and formation energy", "method": {"name": "r²SCAN", "program": "dft", "known_error": "On alloys and other crystals with few anions or none in our tests, it missed measured formation enthalpies by 0.05 eV per atom and volumes by 1.5% on average. Its competing phases and elements may have used any of our builds. Put on one zero, their energies agreed within 0.13 meV per atom in nine of ten, but about one magnetic run in fifty ended in another state."}, "notes": ["The hull is built from a list of measured and predicted phases of these elements, in the same method. Most of those were relaxed by a learned potential and then loosely by DFT, which in a few left the potential's cell as it was.", "In our tests the cohesive energies of 22 transition metals missed by 0.4 eV per atom on average, and a compound carries its elements' errors in proportion.", "The states at the Fermi level are averaged over about 0.1 eV.", "A label such as Pd1 counts that element's sites, in the structure's order.", "The formation energy is relative to hcp Mg, fcc Pd (ferromagnetic in r²SCAN, unlike the real metal; the moments lower that metal by about 10 meV per Pd atom) and hcp Zn.", "Our list of phases has no other structure of this formula, so none was compared."], "caution": "Some of these results are doubtful; see the notes after them.", "values": {"formation_energy_eV_per_atom": -0.517, "energy_above_hull_meV_per_atom": 32, "cohesive_energy_eV_per_atom": 3.1, "band_gap_eV": 0.0, "states_at_fermi_level_per_eV_per_atom": 0.35, "unenhanced_sommerfeld_coefficient_mJ_per_K2_per_mol_of_atoms": 0.84, "density_g_per_cm3": 9.16, "volume_Å3_per_atom": 14.33, "magnetic_order": "none", "dimensions_of_bonding": 3, "is_polar": false, "nearest_neighbours_Å": {"Pd–Zn": 2.58, "Mg–Pd": 2.73}, "neighbours": {"Mg": "4 Pd at 2.73 Å and 8 Zn at 2.79 Å [cuboctahedron]", "Pd1": "8 Zn (4 at 2.58 and 4 at 2.67 Å) and 4 Pd at 2.93 Å [distorted cuboctahedron]", "Pd2": "8 Zn (2 at 2.61, 4 at 2.62 and 2 at 2.63 Å) and 4 Pd (2 at 2.93 and 2 at 2.94 Å) [cuboctahedron]", "Pd3": "8 Zn (2 at 2.64, 2 at 2.69 and 4 at 2.76 Å), 2 Mg at 2.73 Å and 2 Pd at 2.94 Å [cuboctahedron]", "Zn1": "6 Pd (2 at 2.58, 2 at 2.63 and 2 at 2.64 Å), 2 Mg at 2.79 Å and 4 Zn at 2.93 Å", "Zn2": "7 Pd at 2.61 to 2.76 Å, 4 Zn (2 at 2.76 and 2 at 2.93 Å) and 1 Mg at 2.79 Å"}, "lowest_mixture_of_other_formulas": [{"formula": "PdZn", "space_group": "P4/mmm", "share_of_atoms": 0.75, "formation_energy_eV_per_atom": -0.596, "structure_is_from": "the Materials Project"}, {"formula": "Mg2PdZn3", "space_group": "R-3m", "share_of_atoms": 0.25, "formation_energy_eV_per_atom": -0.409, "structure_is_from": "Alexandria"}], "energy_above_that_mixture_meV_per_atom": 32}, "structure": {"cell": {"a": 4.076, "b": 6.976, "c": 12.099}, "sites": [["Mg", "2a", 0, 0, 0], ["Pd", "2d", 0.5, 0, 0.5], ["Pd", "4i", 0, 0, 0.326], ["Pd", "4j", 0.5, 0, 0.1507], ["Zn", "4h", 0, 0.2261, 0.5], ["Zn", "8l", 0, 0.264, 0.1734]], "relaxed_in": "r²SCAN", "before_relaxation": {"source": "a calculated one from the Alexandria database", "space_group": "Immm", "cell": {"a": 4.443, "b": 6.029, "c": 13.294}, "sites": [["Mg", "2a", 0, 0, 0], ["Pd", "2d", 0.5, 0, 0.5], ["Pd", "4i", 0, 0, 0.3323], ["Pd", "4j", 0.5, 0, 0.1531], ["Zn", "4h", 0, 0.2281, 0.5], ["Zn", "8l", 0, 0.2611, 0.1747]]}}, "notes_on_the_results": {"notes": ["DFT reaches this structure both by itself and after a learned potential has taken the relaxation's first steps. No distortion of lower symmetry was looked for, except any that an order of spins or orbitals brings, so the crystal may be unstable against one.", "The crystal's relaxation moved far from the starting structure.", "No lower state came from starting with parallel spins."]}, "run_times": {"relaxation_and_ground_state": ["The learned potential PET-MAD, first guess at the structure, which DFT may not use (12 atoms): 13 s on 4 vCPUs (Intel Xeon).", "r²SCAN single point, 9 runs (12 atoms): from 9 s (192 k-points, light settings) to 24 s (200 k-points, spin-polarised, light settings) on 4 vCPUs (AMD EPYC), summing to 2.5 min.", "r²SCAN single point (12 atoms, 540 k-points): 12 s on 16 vCPUs (Intel Xeon).", "r²SCAN relaxation, 4 runs (12 atoms): from 8 s (240 k-points, 5 steps) to 33 s (540 k-points, 15 steps) on 16 vCPUs, summing to 93 s.", "r²SCAN relaxation (12 atoms, 72 k-points, 4 steps): 10 s on 4 vCPUs (AMD EPYC).", "r²SCAN single point with band energies (12 atoms, 300 k-points, bands at 233 k-points): 14 s on 16 vCPUs (Intel Xeon).", "Together these used 43 vCPU-minutes."]}}